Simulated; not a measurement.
{"formula": "Li2B2Se5", "space_group": "C2/c", "property": "refractive index and optical absorption", "method": {"name": "r²SCAN by independent particles, moved to HSE06's gap, without excitons, local fields, phonons or spin–orbit coupling", "program": "dft", "known_error": "In our tests on 54 crystals with direct gaps over 1.2 eV, it missed the refractive index measured below the gap by 3% on average, while Abbe numbers were about a quarter too high, and absorption near the edge was often only half the measured."}, "notes": ["The onsets share the error of HSE06's gap. In our tests on 150 semiconductors to which it gave 1 to 4 eV, HSE06 missed the measured gap by 0.3 eV on average, and was up to about 1 eV too narrow in ionic ones.", "Coordinates of k are in the reciprocal axes of the conventional cell.", "The remaining notes are on the crystal's structure and ground state.", "The gap in r²SCAN is typically 20 to 30% too narrow, by our tests."], "structure": {"cell": {"a": 10.71, "b": 5.333, "c": 12.472, "beta": 109.99}, "sites": [["Li", "8f", 0.1237, 0.0207, 0.4323], ["B", "8f", 0.141, 0.4475, 0.7077], ["Se", "4e", 0, 0.7543, 0.25], ["Se", "8f", 0.0655, 0.3384, 0.061], ["Se", "8f", 0.245, 0.3195, 0.3391]], "relaxed_in": "r²SCAN", "starting_structure": "a measured one from the Crystallography Open Database"}, "values": {"refractive_index_at_long_wavelengths": 2.54, "electronic_permittivity": 6.46, "refractive_index_at_589_nm": 2.73, "refractive_index_at_589_nm_by_polarisation": {"at 30° from a": 2.47, "at 50° from c": 2.83, "along b": 2.87}, "birefringence_at_long_wavelengths": 0.28, "birefringence_at_589_nm": 0.408, "abbe_number": null, "onset_of_direct_absorption_at_1_per_μm_eV": 2.81, "onset_above_band_gap_eV": 0.3, "onset_of_direct_absorption_at_10_per_μm_eV": 3.16, "direct_absorption_at_589_nm_per_μm": 0, "efficiency_of_an_ideal_solar_cell_0.5_μm_thick_by_direct_absorption_percent": 6.2}, "ground_state": {"method": "r²SCAN", "program": "dft", "energy_above_hull_meV_per_atom": 0, "magnetic_order": "none"}, "notes_on_the_results": {"notes": ["Every transition is moved up by 0.59 eV, which makes the least direct gap 2.71 eV, as in HSE06. The band gap in HSE06 is 2.51 eV, and without phonons nothing is absorbed between the two.", "The transition across r²SCAN's least direct gap, at a point near k = (0.87, 0, 0.05), is weak: its Kane energy 2|p|²/m is 0.01 eV, as a mean over polarisations. The first transition at that point whose mean Kane energy is 1 eV or more lies 1.19 eV higher.", "Some polarisation reaches 1 per μm at 2.77 eV, and at 3.17 eV all of them do, a spread of 0.40 eV. The first polarisation lies along b and the last at 29° from a, 90° apart.", "Up to 10 eV, the mean ε₂, smoothed, has peaks of 5.4 at 3.4 eV, 3.6 at 4.3 eV and 10 at 7.3 eV.", "The mean index rises by 0.1946 from 656 to 486 nm, for an Abbe number of 8.9, which doesn't count, since the crystal absorbs at or near those wavelengths.", "Sunlight (AM1.5G) offers 6.1 mA/cm² above the band gap of 2.51 eV, of which a film 500 nm thick on a mirror, with no reflection at its front, absorbs 3.1 by direct transitions. With only the radiative loss of a perfect absorber with that gap, a film's efficiency would be 6.2%."]}, "run_times": {"this_property": ["HSE06 single point with band energies (18 atoms, 50 k-points, bands at 7 k-points): 51 s on 16 vCPUs (AMD EPYC).", "r²SCAN single point with independent-particle optics, 2 runs (18 atoms, 64 k-points): 24 s (1 k-point for the optics, 29 empty bands) and 15 min (66 empty bands) on 4 vCPUs (AMD EPYC).", "Together these used 74 vCPU-minutes."]}}